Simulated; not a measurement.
{"formula": "La2Pt3Al4Sn", "space_group": "P-4m2", "property": "electric field gradients and quadrupole couplings", "method": {"name": "r²SCAN", "program": "dft", "known_error": "These runs use's own PAW data, which differ from the ground state's."}, "notes": ["The gradients are for atoms at rest. Vzz is the tensor's principal value of largest size. A coupling is the size of eQVzz/h, for the isotope's tabulated quadrupole moment Q (Stone, IAEA, INDC(NDS)-0833, 2021). A site's number counts its element's sites in the structure's order.", "Spin–orbit coupling is left out, which can move the gradients at and beside Pt and Sn. In our tests it moved some heavy elements' by next to nothing, and Bi's in Bi₂Se₃ by over half."], "caution": "Some of these results are doubtful; see the notes after them.", "values": {"sites": {"La": {"Vzz_1e21_V_per_m2": 7.29, "asymmetry": 0.66, "isotope": "139La", "quadrupole_coupling_size_MHz": 36.3, "highest_NQR_line_MHz": 7.42}, "Pt1": {"Vzz_1e21_V_per_m2": -16.8, "asymmetry": 0.0, "Vzz_axis": "along c"}, "Pt2": {"Vzz_1e21_V_per_m2": -3.06, "asymmetry": 0.14, "Vzz_axis": "at right angles to c"}, "Al1": {"Vzz_1e21_V_per_m2": -0.04, "asymmetry": 0.0, "isotope": "27Al", "quadrupole_coupling_size_MHz": 0.146, "highest_NQR_line_MHz": 0.044}, "Al2": {"Vzz_1e21_V_per_m2": 0.24, "asymmetry": 0.0, "isotope": "27Al", "quadrupole_coupling_size_MHz": 0.868, "highest_NQR_line_MHz": 0.26}, "Al3": {"Vzz_1e21_V_per_m2": 1.36, "asymmetry": 0.71, "isotope": "27Al", "quadrupole_coupling_size_MHz": 4.82, "highest_NQR_line_MHz": 1.34}, "Sn": {"Vzz_1e21_V_per_m2": -19.4, "asymmetry": 0.0}}}, "structure": {"cell": {"a": 4.377, "c": 10.642}, "sites": [["La", "2g", 0, 0.5, 0.2572], ["Pt", "1a", 0, 0, 0], ["Pt", "2g", 0, 0.5, 0.6228], ["Al", "1c", 0.5, 0.5, 0.5], ["Al", "1d", 0, 0, 0.5], ["Al", "2g", 0, 0.5, 0.8531], ["Sn", "1b", 0.5, 0.5, 0]], "relaxed_in": "r²SCAN", "starting_structure": "a calculated one from the Alexandria database"}, "ground_state": {"method": "r²SCAN", "program": "dft", "energy_above_hull_meV_per_atom": 71, "magnetic_order": "none"}, "notes_on_the_results": {"notes": ["By Löwdin's projections in the DFT code, Pt1's d orbitals hold 9.07 electrons, and dxy + dx²−y² − (dxz + dyz)/2 − dz² is +0.03, with z along the axis of Vzz; Pt2's d orbitals hold 9.03 electrons, and dxy + dx²−y² − (dxz + dyz)/2 − dz² is 0.00, with z along the axis of Vzz. These counts move charge from anions to cations, so they compare only between sites with like neighbours, and to about 0.03 electron. A positive imbalance makes Vzz more positive, but uneven p orbitals, which aren't counted, often outweigh it.", "The gradient at Pt1 and Pt2 is what is left of large parts that cancel.", "At La, Al1, Al2, Al3 and Sn, a coarser mesh of k-points may change the gradient by up to a quarter, or by 0.04 × 10²¹ V/m² where it is small.", "We haven't compared a gradient at Pt1 and Pt2 with measurement, so the known error doesn't cover it."]}, "run_times": {"this_property": ["r²SCAN single point with electric field gradients (10 atoms, 1,960 k-points): 3.2 min on 4 vCPUs (Intel Xeon).", "r²SCAN single point with electric field gradients on a coarser k-mesh as a check (10 atoms, 968 k-points): 99 s on 4 vCPUs (Intel Xeon).", "r²SCAN single point (10 atoms, 432 k-points): 34 s on 4 vCPUs (AMD EPYC).", "Together these used 22 vCPU-minutes."]}}